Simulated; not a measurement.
{"formula": "Rb3MnSc3S8", "space_group": "R-3m", "property": "Bader charges", "method": {"name": "r²SCAN+rVV10, with Bader's analysis of the density", "program": "our DFT code", "known_error": "In our tests on over 100 crystals, our DFT code's and VASP's mean charges of an element differed by 0.01 e in the median, and by about 0.3 e at most, in perchlorates, where our DFT code's match a calculation with all the electrons."}, "notes": ["Sites are numbered by element in the order of the structure's list, and are given only where an element's atoms differ by 0.05 e or more.", "A Bader charge is not an oxidation state: in a salt it's usually smaller, and in an alloy it also counts how the atoms share the space.", "Our own script averages the atoms' charges, and gives any maximum of the density on a bond between two like atoms of a non-metal or metalloid to those atoms.", "The remaining notes are on the crystal's structure and ground state.", "Without a U, the gap in r²SCAN+rVV10 of a compound with moments on an open d shell can be several times too narrow.", "r²SCAN+rVV10 can choose the wrong magnetic order, or give one to a crystal that really has none."], "structure": {"cell": {"a": 7.427, "c": 23.107}, "sites": [["Rb", "9d", 0.5, 0, 0.5], ["Mn", "3a", 0, 0, 0], ["Sc", "9e", 0.5, 0, 0], ["S", "6c", 0, 0, 0.2719], ["S", "18h", 0.1567, 0.8433, 0.0584]], "relaxed_in": "r²SCAN+rVV10", "starting_structure": "a calculated one from the Alexandria database"}, "values": {"mean_charges_e": {"Rb": 0.81, "Mn": 1.39, "Sc": 1.88, "S": -1.18}, "charges_of_unlike_sites_e": {"S1": -1.33, "S2": -1.13}, "mean_basin_volumes_Å3": {"Rb": 26.4, "Mn": 9.7, "Sc": 10.1, "S": 29.6}}, "ground_state": {"method": "r²SCAN+rVV10", "program": "our DFT code", "energy_above_hull_meV_per_atom": 34, "magnetic_order": "antiferromagnetic"}, "notes_on_the_results": {"notes": ["The basins leave out 3% of the cell, where the density is under 0.001 electrons per bohr³."]}, "run_times": {"this_property": ["Our DFT code, r²SCAN+rVV10 single point with Bader charges (30 atoms, 64 k-points, spin-polarised): 37 s on 16 vCPUs (AMD EPYC)."]}}